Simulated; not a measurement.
{"formula": "Ta4BSe5", "space_group": "C2/m", "property": "plasma frequency and Fermi velocity", "method": {"name": "r²SCAN", "program": "The DFT code and BoltzTraP2 26.3.1", "known_error": "In our tests on 28 metals, its plasma frequencies missed the measured ones by 13% in the median and were mostly too high, most of all in the magnets Fe and FeSn, at 1.7 and 2.6 times the measured."}, "notes": ["BoltzTraP2 interpolated the bands from 2269 irreducible k-points. The sums over the Fermi surface are at 300 K, without spin–orbit coupling. The plasma frequency is Drude's, unscreened. All electrons are taken to have one mean free path λ, which isn't calculated. Correlations that make electrons heavier are left out."], "values": {"plasma_frequency_eV": 2.3, "rms_fermi_velocity_1e5_m_per_s": 4.29, "resistivity_times_mean_free_path_1e-16_ohm_m2": 45.5, "lowest_plasma_frequency_eV": 0.8, "highest_plasma_frequency_eV": 3.65, "resistivity_times_mean_free_path_along_best_axis_1e-16_ohm_m2": 20.3, "resistivity_times_mean_free_path_along_worst_axis_1e-16_ohm_m2": 193}, "structure": {"cell": {"a": 16.02, "b": 3.472, "c": 7.222, "beta": 102.85}, "sites": [["Ta", "4i", 0.1379, 0, 0.0707], ["Ta", "4i", 0.4989, 0, 0.2053], ["B", "2a", 0, 0, 0], ["Se", "2c", 0, 0, 0.5], ["Se", "4i", 0.3295, 0, 0.17], ["Se", "4i", 0.3371, 0, 0.6617]], "relaxed_in": "r²SCAN", "starting_structure": "a calculated one from the Alexandria database"}, "ground_state": {"method": "r²SCAN", "program": "dft", "energy_above_hull_meV_per_atom": 0, "magnetic_order": "none"}, "notes_on_the_results": {"notes": ["The plasma frequency is 3.65 eV along b, 1.36 at 17° from c and 0.80 at 17° from the normal to the bc plane, with a root mean square of 2.30. On their own k-mesh, these sums have 0.21 states per eV and atom at the Fermi level.", "The resistivity times λ is 20.3 × 10⁻¹⁶ Ω m² along b, 88.0 at 12° from c and 193 at 12° from the normal to the bc plane, with a harmonic mean of 45.5."]}, "run_times": {"this_property": ["r²SCAN single point with band energies, 8 runs (10 atoms, 240 k-points): from 9 s (bands at 113 k-points) to 29 s (bands at 1,134 k-points) on 16 vCPUs (AMD EPYC), summing to 2.6 min.", "BoltzTraP2, band interpolation and Boltzmann transport, 4 runs (10 atoms, 4 bands): from 4 s (113 irreducible k-points) to 27 s (2,269 irreducible k-points) on 4 vCPUs (AMD EPYC), summing to 42 s.", "Together these used 44 vCPU-minutes."]}}